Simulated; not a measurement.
{"formula": "V2IrPt8", "space_group": "C2/m", "property": "relaxed structure and formation energy", "method": {"name": "r²SCAN", "program": "our DFT code", "known_error": "On magnetic metals in our tests, it missed measured formation enthalpies by 0.08 eV per atom and volumes by 2% on average. Its competing phases and elements may have used any of our builds. Put on one zero, their energies agreed within 0.13 meV per atom in nine of ten, but about one magnetic run in fifty ended in another state."}, "notes": ["A learned potential took the relaxation's first steps, and DFT finished it. No distortion of lower symmetry was looked for, except any that an order of spins or orbitals brings, so the crystal may be unstable against one.", "The values with spin–orbit coupling rest on a further run, with no atom moved and the spins started along c. All the others leave it out. In our tests on six compounds, our DFT code and VASP differed by 0.01 eV per atom on average in the coupling's effect on the formation energy.", "The hull is built from a list of measured and predicted phases of these elements, in the same method. Most of those were relaxed by a learned potential and then loosely by DFT, which in a few left the potential's cell as it was.", "In our tests the cohesive energies of 22 transition metals missed by 0.4 eV per atom on average, and a compound carries its elements' errors in proportion.", "The states at the Fermi level are averaged over about 0.1 eV.", "A label such as Pt1 counts that element's sites, in the structure's order.", "The formation energy is relative to bcc V, fcc Ir and fcc Pt.", "Our list of phases has no other structure of this formula, so none was compared.", "r²SCAN can give a metal moments that are too large, or that the real one lacks, and can choose the wrong order."], "values": {"formation_energy_eV_per_atom": -0.333, "energy_above_hull_meV_per_atom": 85, "cohesive_energy_eV_per_atom": 5.96, "band_gap_eV": 0.0, "states_at_fermi_level_per_eV_per_atom": 0.93, "unenhanced_sommerfeld_coefficient_mJ_per_K2_per_mol_of_atoms": 2.2, "density_g_per_cm3": 18.92, "volume_Å3_per_atom": 14.8, "magnetic_order": "ferromagnetic", "kind_of_order_is_decided_in_this_method": true, "net_moment_μB_per_formula_unit": 1.7, "formation_energy_with_spin_orbit_eV_per_atom": -0.322, "band_gap_with_spin_orbit_eV": 0.0, "states_at_fermi_level_with_spin_orbit_per_eV_per_atom": 0.91, "dimensions_of_bonding": 3, "is_polar": false, "nearest_neighbours_Å": {"V–Pt": 2.65, "Pt–Pt": 2.68, "Ir–Pt": 2.74}, "neighbours": {"V": "10 Pt at 2.65 to 2.73 Å and 2 V at 2.87 Å [cuboctahedron]", "Ir": "12 Pt at 2.74 to 2.85 Å [cuboctahedron]", "Pt1": "8 Pt at 2.68 to 2.94 Å, 3 V (2 at 2.69 and 1 at 2.73 Å) and 1 Ir at 2.77 Å [cuboctahedron]", "Pt2": "3 V (1 at 2.71 and 2 at 2.73 Å), 8 Pt at 2.72 to 2.80 Å and 1 Ir at 2.74 Å [cuboctahedron]", "Pt3": "3 V (1 at 2.65 and 2 at 2.67 Å), 7 Pt at 2.68 to 2.87 Å and 2 Ir at 2.85 Å [cuboctahedron]", "Pt4": "1 V at 2.67 Å, 9 Pt at 2.72 to 2.87 Å and 2 Ir at 2.76 Å [cuboctahedron]"}, "shortest_distances_of_other_pairs_Å": {"Ir–Ir": 3.9, "V–Ir": 3.9}, "lowest_mixture_of_other_formulas": [{"formula": "VPt5", "space_group": "Cmmm", "share_of_atoms": 0.818, "formation_energy_eV_per_atom": -0.39, "structure_is_from": "Alexandria"}, {"formula": "VIr3", "space_group": "P6_3/mmc", "share_of_atoms": 0.121, "formation_energy_eV_per_atom": -0.554, "structure_is_from": "the Materials Project"}, {"formula": "VPt3", "space_group": "Pm-3m", "share_of_atoms": 0.061, "formation_energy_eV_per_atom": -0.524, "structure_is_from": "the Materials Project"}], "energy_above_that_mixture_meV_per_atom": 85}, "structure": {"cell": {"a": 14.023, "b": 3.895, "c": 6.192, "beta": 105.76}, "sites": [["V", "4i", 0.2758, 0, 0.3556], ["Ir", "2a", 0, 0, 0], ["Pt", "4i", 0.0974, 0, 0.4533], ["Pt", "4i", 0.1814, 0, 0.9121], ["Pt", "4i", 0.3552, 0, 0.796], ["Pt", "4i", 0.452, 0, 0.2679]], "relaxed_in": "r²SCAN", "before_relaxation": {"source": "a calculated one from the Alexandria database", "space_group": "C2/m", "cell": {"a": 14.106, "b": 3.917, "c": 6.258, "beta": 106.25}, "sites": [["V", "4i", 0.2783, 0, 0.3489], ["Ir", "2a", 0, 0, 0], ["Pt", "4i", 0.0985, 0, 0.4547], ["Pt", "4i", 0.1819, 0, 0.9108], ["Pt", "4i", 0.3529, 0, 0.791], ["Pt", "4i", 0.4529, 0, 0.2662]]}}, "notes_on_the_results": {"notes": ["The VIr₃ in the mixture lies 19 meV per atom below a measured form, which is in space group Pm-3m (COD 1538096)."]}, "run_times": {"relaxation_and_ground_state": ["The learned potential PET-OMat, first guess at the structure, which DFT may not use (11 atoms): 10 s on 4 vCPUs (AMD EPYC).", "Our DFT code, r²SCAN single point, 2 runs (11 atoms): 24 s (200 k-points, light settings) and 35 s (72 k-points, spin-polarised) on 4 vCPUs (Intel Xeon).", "Our DFT code, r²SCAN single point, 23 runs: from 7 s (11 atoms, 240 k-points, spin-polarised, light settings) to 7.5 min (44 atoms, 160 k-points, spin-polarised) on 16 vCPUs, summing to 19 min.", "Our DFT code, r²SCAN relaxation, 5 runs: from 10 s (11 atoms, 240 k-points, 7 steps) to 6.5 min (44 atoms, 75 k-points, spin-polarised, 6 steps) on 16 vCPUs, summing to 8.3 min.", "Our DFT code, r²SCAN relaxation (22 atoms, 120 k-points, spin-polarised, 7 steps): 9.0 min on 16 vCPUs (AMD EPYC).", "Our DFT code, r²SCAN single point with band energies (11 atoms, 640 k-points, bands at 404 k-points, spin-polarised): 52 s on 16 vCPUs (Intel Xeon).", "Our DFT code, r²SCAN single point with density of states (11 atoms, 135 k-points, 1,080-point k-mesh for the density of states, spin-polarised): 32 s on 16 vCPUs (Intel Xeon).", "Our DFT code, r²SCAN+SOC single point with density of states (11 atoms, 135 k-points, 1,080-point k-mesh for the density of states): 2.7 min on 16 vCPUs (Intel Xeon).", "Together these used 11 vCPU-hours."]}}